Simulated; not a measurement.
{"material": "amorphous SiO₂/largely crystalline HfO₂ with an oxide layer of 50% Be and 50% V", "family": "dipole layers between amorphous silica and largely crystalline hafnia", "design": {"dopant": "V", "codopant": "Be", "share": 50}, "added_cations_1e14_per_cm2": {"Be": 3.63, "V": 3.63}, "method": "Learned potentials made this structure. NEP89 quenched the two films, and PET-MAD relaxed them, and then, with every mass set to 25 u, melted the middle of the stack at 5000 K, held it at 3200 K for 4.5 ps, cooled it to 1400 K in 9 ps and then to 100 K, and relaxed it. r²SCAN at 500 eV (PAW, Γ point, dipole correction) then relaxed it for up to 12 steps, towards 0.12 eV/Å. Atoms tagged 0 stayed where the potentials put them, and those tagged 2 moved as one body. The undoped stacks' and crystalline oxides' values were calculated beforehand in the DFT code, with the same PAW files. A threshold shift is the vacuum step of a blank, which is the same stack with a layer of HfO₂, less this stack's.", "check_against_measurements": "This method missed its check: for six elements, differences between mean shifts were 0.32 V off, where 0.25 was allowed and predicting no change gives 0.44. That supports a large change's direction, and not its size. The other quantities are unchecked. No measured shift was compared for Be. No measured shift was compared for V.", "limits": "There is no silicon channel, gate metal or fixed charge, and the layer was put at the interface by hand. The potentials have no explicit long-range electrostatics. PET-MAD's energies favour large dipoles more than r²SCAN's do, so it probably exaggerates differences between layers. The slab's free faces can set its gap. The melt's height is fixed by an assumed volume for each oxide, which the added thickness mostly repeats.", "note": "This is one small glass. Its step scatters from glass to glass by 0.6 to 1.2 V, depending on the layer, so only the mean of many is a prediction. A state's shares are as the DFT code divides it among the atoms, and another division would give other shares.", "zero_of_the_shifts": "The blank only adds HfO₂ to HfO₂, which should shift nothing, yet its vacuum step lies 0.26 ± 0.05 V from that of the stack with no layer, for an unknown cause. So the zero of these shifts is unsure by about that much, and those from the blank were mostly more negative than the measured ones.", "threshold_shift_of_all_cells_V": {"mean": 0.004, "standard_error": 0.084, "cells": 123, "mean_from_the_stack_with_no_layer": 0.261}, "r2SCAN": {"vacuum_step_hafnia_less_silica_eV": -1.041, "slab_gap_eV": 2.855, "highest_filled_state_shares": {"O": 0.94, "Si": 0.0, "Hf": 0.03, "Be": 0.02, "V": 0.01}, "lowest_empty_state_shares": {"O": 0.26, "Si": 0.0, "Hf": 0.03, "Be": 0.0, "V": 0.71}, "threshold_shift_V": -0.783, "largest_force_left_eV_per_angstrom": 0.101, "dopants": {"Be": {"effective_coordination_number": 3.04, "oxygen_bond_angstrom": 1.579, "share_of_its_oxygens_on_Si": 0.18, "share_of_its_oxygens_on_Hf": 0.45}, "V": {"effective_coordination_number": 3.86, "oxygen_bond_angstrom": 1.714, "share_of_its_oxygens_on_Si": 0.0, "share_of_its_oxygens_on_Hf": 0.67}}, "Si_O_Si_bridges": 47, "oxygens_on_one_Si": 2, "O_O_bonds": 0}, "structure_from_the_learned_potentials": {"cell_angstrom": [10.5, 10.5, 29.0], "elements": "O Si O O O O O O Si Si O O O Si O O O Si O O Si O O O Si Si O Si Si Si Si O O O O O O Si Si O Si O Si O O O O O Si Si O O O Si O O O Si O O Si O Si O O Si Si O O O O O Hf O O O Hf O O O O O O O O O Hf O Hf O O O O O O O Hf O O O O O Hf O Hf O O O Hf O Hf Hf Hf O O O Hf O Hf Hf O O O Hf Hf O Hf O Hf O O Hf O O O Hf O Hf Hf Hf O Hf O O Be O Be O O Be V O O O O O V V O O V O O O O Be", "tags": "1100001100011111010100011011000110001000100101011100010010010101011010002121112222112222121221221112211112122222121211112112212221221111121221111111111111111111111111", "positions_angstrom": [[8.664, 5.156, 12.842], [0.767, 1.131, 9.394], [7.84, 9.416, 5.822], [8.157, 5.403, 7.611], [1.144, 0.239, 6.069], [3.814, 4.537, 5.809], [6.813, 8.714, 10.376], [6.878, 0.884, 9.814], [5.002, 1.686, 6.344], [2.759, 5.348, 6.772], [5.724, 2.92, 5.598], [4.734, 1.501, 12.399], [4.667, 10.185, 10.331], [4.554, 10.426, 11.946], [4.949, 4.33, 12.379], [3.335, 6.356, 11.84], [7.448, 3.324, 9.12], [9.77, 5.188, 11.696], [1.737, 1.59, 8.191], [3.042, 10.032, 12.478], [8.158, 5.497, 5.984], [0.932, 2.723, 5.871], [3.029, 6.828, 6.19], [9.269, 4.946, 10.116], [9.85, 8.227, 11.854], [9.995, 9.21, 8.874], [9.747, 8.555, 10.293], [1.229, 2.804, 11.676], [6.322, 9.556, 6.388], [4.019, 7.942, 6.806], [8.679, 4.283, 8.662], [5.266, 5.676, 10.154], [5.978, 6.911, 12.274], [1.177, 5.092, 6.671], [6.14, 9.698, 8.006], [0.122, 8.522, 5.826], [9.787, 0.634, 17.677], [4.744, 5.787, 8.668], [5.435, 4.437, 6.053], [9.903, 0.354, 8.924], [4.852, 5.848, 11.724], [5.652, 0.36, 5.728], [0.051, 3.935, 6.448], [10.287, 5.875, 14.882], [9.838, 3.474, 7.843], [5.118, 2.86, 10.228], [8.956, 8.503, 7.862], [1.532, 0.093, 10.416], [1.508, 10.45, 12.035], [6.239, 2.271, 9.235], [4.578, 7.365, 8.243], [5.369, 8.294, 5.974], [9.338, 4.465, 5.495], [6.727, 8.325, 11.963], [8.583, 6.984, 5.584], [2.973, 9.179, 6.715], [0.471, 2.44, 10.285], [1.333, 9.26, 6.672], [5.412, 1.902, 7.889], [2.811, 3.088, 11.494], [9.041, 8.372, 6.24], [5.742, 9.498, 12.613], [1.845, 1.586, 6.571], [8.313, 8.277, 12.457], [5.596, 4.886, 7.615], [4.415, 2.948, 11.67], [6.124, 9.955, 9.587], [3.397, 1.702, 6.161], [0.069, 6.72, 11.921], [3.217, 5.222, 8.355], [0.969, 8.95, 8.229], [6.674, 5.241, 5.354], [6.39, 7.733, 23.219], [10.143, 3.437, 15.819], [10.346, 5.994, 23.593], [2.227, 4.422, 15.246], [10.393, 0.959, 19.578], [9.192, 2.507, 20.041], [2.288, 9.491, 23.64], [5.093, 9.482, 23.589], [2.606, 4.235, 21.816], [10.387, 4.246, 21.63], [4.065, 9.517, 19.86], [8.658, 4.275, 17.934], [2.289, 5.985, 23.634], [7.862, 0.736, 21.829], [6.388, 0.734, 23.216], [7.534, 9.487, 23.646], [10.108, 4.354, 19.384], [10.393, 0.737, 21.633], [6.417, 5.717, 19.47], [10.338, 2.498, 23.584], [2.612, 0.736, 21.825], [1.8, 0.372, 18.966], [5.143, 7.727, 21.631], [7.865, 7.74, 21.835], [2.625, 2.159, 18.348], [0.685, 5.157, 17.598], [3.826, 2.474, 19.957], [5.136, 4.232, 21.623], [2.282, 2.49, 23.635], [4.705, 2.719, 15.232], [5.665, 0.545, 19.498], [9.24, 8.446, 17.809], [4.129, 4.408, 15.945], [10.395, 7.752, 21.64], [6.676, 9.246, 19.689], [7.859, 4.242, 21.823], [3.727, 5.984, 22.106], [7.53, 2.487, 23.635], [8.977, 5.99, 22.119], [1.139, 4.239, 23.213], [4.17, 0.887, 15.771], [5.142, 0.729, 21.628], [9.575, 9.567, 20.052], [5.092, 5.978, 23.585], [5.466, 7.546, 19.501], [7.138, 0.01, 17.734], [2.929, 9.362, 18.075], [10.266, 7.693, 19.59], [5.087, 2.485, 23.582], [9.05, 6.118, 19.917], [6.3, 2.42, 19.36], [1.144, 7.74, 23.223], [1.139, 0.739, 23.218], [3.901, 5.897, 19.978], [3.728, 9.486, 22.112], [7.534, 5.983, 23.644], [8.972, 2.491, 22.11], [4.023, 7.598, 18.096], [10.344, 9.498, 23.604], [3.723, 2.486, 22.105], [0.939, 2.8, 19.075], [3.342, 4.184, 17.912], [4.378, 0.64, 17.814], [7.304, 5.691, 17.48], [3.614, 9.272, 15.926], [6.384, 4.234, 23.211], [2.428, 6.136, 18.541], [8.981, 9.49, 22.124], [2.613, 7.738, 21.828], [5.196, 4.071, 19.395], [1.038, 5.874, 19.901], [1.578, 8.072, 18.833], [8.832, 5.361, 14.367], [7.822, 2.264, 16.187], [7.472, 8.974, 18.276], [0.421, 9.303, 12.486], [2.507, 1.685, 16.418], [8.634, 3.67, 16.374], [7.534, 0.638, 16.154], [2.291, 7.573, 13.942], [7.943, 5.046, 15.63], [6.129, 0.357, 15.282], [1.129, 1.44, 12.611], [6.801, 7.63, 17.793], [0.633, 4.775, 15.844], [3.208, 7.562, 15.369], [5.691, 4.58, 17.315], [8.857, 10.109, 15.455], [9.955, 9.705, 16.793], [1.064, 9.47, 16.585], [0.489, 4.164, 12.123], [4.433, 6.352, 15.212], [2.193, 6.879, 16.491], [2.204, 6.821, 12.64]]}, "structure_after_r2SCAN": {"cell_angstrom": [10.5, 10.5, 29.0], "elements": "O Si O O O O O O Si Si O O O Si O O O Si O O Si O O O Si Si O Si Si Si Si O O O O O O Si Si O Si O Si O O O O O Si Si O O O Si O O O Si O O Si O Si O O Si Si O O O O O Hf O O O Hf O O O O O O O O O Hf O Hf O O O O O O O Hf O O O O O Hf O Hf O O O Hf O Hf Hf Hf O O O Hf O Hf Hf O O O Hf Hf O Hf O Hf O O Hf O O O Hf O Hf Hf Hf O Hf O O Be O Be O O Be V O O O O O V V O O V O O O O Be", "tags": "1100001100011111010100011011000110001000100101011100010010010101011010002121112222112222121221221112211112122222121211112112212221221111121221111111111111111111111111", "positions_angstrom": [[8.49, 5.193, 12.594], [0.766, 1.134, 9.397], [7.84, 9.416, 5.822], [8.157, 5.403, 7.611], [1.144, 0.239, 6.069], [3.814, 4.537, 5.809], [6.778, 8.702, 10.349], [6.818, 0.887, 9.84], [5.002, 1.686, 6.344], [2.759, 5.348, 6.772], [5.724, 2.92, 5.598], [4.744, 1.511, 12.313], [4.603, 10.154, 10.305], [4.538, 10.44, 11.915], [4.85, 4.345, 12.375], [3.189, 6.276, 11.634], [7.448, 3.324, 9.12], [9.724, 5.194, 11.608], [1.737, 1.59, 8.191], [3.017, 10.148, 12.563], [8.158, 5.497, 5.984], [0.932, 2.723, 5.871], [3.029, 6.828, 6.19], [9.31, 4.978, 10.029], [9.816, 8.227, 11.837], [9.995, 9.21, 8.874], [9.733, 8.548, 10.279], [1.182, 2.817, 11.672], [6.322, 9.556, 6.388], [4.019, 7.942, 6.806], [8.679, 4.283, 8.662], [5.275, 5.663, 10.146], [5.844, 6.933, 12.247], [1.177, 5.092, 6.671], [6.14, 9.698, 8.006], [0.122, 8.522, 5.826], [9.207, 0.228, 17.135], [4.744, 5.787, 8.668], [5.435, 4.437, 6.053], [9.903, 0.354, 8.924], [4.737, 5.852, 11.681], [5.652, 0.36, 5.728], [0.051, 3.935, 6.448], [9.972, 5.921, 14.59], [9.838, 3.474, 7.843], [5.09, 2.909, 10.196], [8.956, 8.503, 7.862], [1.535, 0.108, 10.433], [1.458, 10.482, 12.053], [6.222, 2.285, 9.239], [4.578, 7.365, 8.243], [5.369, 8.294, 5.974], [9.338, 4.465, 5.495], [6.672, 8.296, 11.931], [8.583, 6.984, 5.584], [2.973, 9.179, 6.715], [0.436, 2.438, 10.278], [1.333, 9.26, 6.672], [5.412, 1.902, 7.889], [2.764, 3.058, 11.463], [9.041, 8.372, 6.24], [5.717, 9.501, 12.555], [1.845, 1.586, 6.571], [8.273, 8.204, 12.405], [5.596, 4.886, 7.615], [4.373, 2.961, 11.634], [6.083, 9.952, 9.585], [3.397, 1.702, 6.161], [0.094, 6.712, 11.824], [3.217, 5.222, 8.355], [0.969, 8.95, 8.229], [6.674, 5.241, 5.354], [5.724, 7.501, 22.669], [9.653, 3.404, 15.171], [9.68, 5.762, 23.043], [1.853, 4.21, 14.732], [9.783, 0.697, 19.012], [8.609, 2.251, 19.494], [1.622, 9.258, 23.09], [4.426, 9.25, 23.039], [1.94, 4.003, 21.266], [9.721, 4.014, 21.079], [3.379, 9.288, 19.348], [8.198, 3.989, 17.431], [1.622, 5.753, 23.084], [7.196, 0.504, 21.278], [5.722, 0.501, 22.666], [6.868, 9.255, 23.096], [9.596, 4.071, 18.866], [9.727, 0.505, 21.082], [5.818, 5.58, 19.091], [9.672, 2.266, 23.033], [1.946, 0.503, 21.275], [1.19, 0.16, 18.392], [4.477, 7.495, 21.081], [7.199, 7.508, 21.285], [2.055, 1.949, 17.754], [0.29, 4.795, 17.114], [3.277, 2.171, 19.396], [4.47, 4.0, 21.073], [1.616, 2.257, 23.085], [4.234, 2.572, 14.895], [4.974, 0.523, 19.006], [9.056, 7.94, 17.069], [3.761, 4.317, 15.513], [9.729, 7.519, 21.09], [5.927, 9.203, 19.364], [7.193, 4.009, 21.273], [3.06, 5.752, 21.556], [6.863, 2.255, 23.084], [8.311, 5.758, 21.569], [0.472, 4.007, 22.663], [3.62, 0.713, 15.22], [4.475, 0.497, 21.078], [8.858, 9.296, 19.433], [4.425, 5.746, 23.035], [4.869, 7.414, 19.023], [6.577, -0.043, 17.398], [2.366, 9.175, 17.564], [9.706, 7.454, 19.007], [4.421, 2.253, 23.032], [8.412, 5.897, 19.18], [5.755, 2.322, 18.892], [0.478, 7.508, 22.673], [0.473, 0.507, 22.667], [3.288, 5.693, 19.456], [3.062, 9.254, 21.561], [6.868, 5.751, 23.094], [8.306, 2.258, 21.559], [3.506, 7.396, 17.552], [9.678, 9.266, 23.054], [3.057, 2.254, 21.555], [0.381, 2.526, 18.579], [2.905, 3.953, 17.409], [3.766, 0.497, 17.29], [6.978, 5.612, 17.266], [3.199, 9.079, 15.505], [5.718, 4.002, 22.661], [1.869, 5.942, 18.03], [8.315, 9.258, 21.573], [1.947, 7.506, 21.278], [4.62, 3.935, 18.867], [0.425, 5.679, 19.379], [1.044, 7.85, 18.302], [8.518, 5.399, 14.134], [7.437, 2.09, 15.697], [6.728, 9.029, 18.057], [0.345, 9.345, 12.464], [1.918, 1.433, 15.842], [8.155, 3.582, 15.86], [7.087, 0.474, 15.774], [2.011, 7.494, 13.54], [7.551, 5.073, 15.307], [5.639, 0.241, 14.966], [1.057, 1.465, 12.618], [6.422, 7.585, 17.546], [0.275, 4.63, 15.34], [2.863, 7.379, 14.977], [5.289, 4.56, 16.889], [8.252, 9.828, 14.962], [9.493, 9.346, 16.169], [0.621, 9.283, 15.92], [0.43, 4.185, 12.09], [4.11, 6.232, 14.71], [1.798, 6.519, 15.968], [1.89, 6.669, 12.268]]}, "run_times": ["melt and quench of 2 cells with the learned potential PET-MAD, 64 runs (166 atoms): 1,975 to 5,824 s each on 4 vCPUs (AMD EPYC, Intel Xeon).", "r²SCAN relaxation, 127 runs (166 atoms): 112 to 1,187 s each on 16 vCPUs (AMD EPYC, Intel Xeon).", "HSE06 single point, 4 runs (166 atoms): 580 to 856 s each on 16 vCPUs (AMD EPYC, Intel Xeon)."]}